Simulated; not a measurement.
{"formula": "CePdGa3", "space_group": "Cmcm", "property": "surface energy and work function", "of": {"face": "(1 1 0)", "termination": "Ga, with 2 Ga at 0.28 Å beneath it as cut"}, "method": {"name": "r²SCAN on a slab", "program": "dft", "known_error": "In our r²SCAN tests on four faces of Fe and Ni, work functions were 0.25 to 1.0 eV too low, and Fe's mean surface energy matched measurement; other magnets' are untested."}, "notes": ["The slab was started in the crystal's magnetic order, and no other was tried at the face.", "Its f electrons can settle in other orbitals than the crystal's, which isn't checked directly. In our tests that moved a metal's surface energy by about 0.1 J/m², and made an oxide's far too high.", "The surface stress is rough: in our test on one face of a metal, it went from 0.8 to 1.9 N/m with the mesh and the thickness.", "The moments are sizes, for each element's outermost atoms, however deep those lie. Each is within a sphere whose radius is about 0.4 of its atom's shortest bond, so a change in that bond at the face changes the value by that alone.", "The cut breaks 16.9 Ce–Ga (3.28 to 3.42 Å), 16.9 Ga–Ga (2.62 to 2.75 Å) and 5.6 Ce–Pd (3.67 Å) bonds per nm², for the two new faces together.", "The slab is bare and stoichiometric. A learned potential (PET-OMat) chose its cut and starting positions, from which r²SCAN relaxed it. A reconstruction may have been missed, and no other thickness was tried.", "The remaining notes are on the crystal's structure and ground state.", "r²SCAN leaves the 4f electron of trivalent Ce at the Fermi level, which can make an insulator a metal. A partly filled 4f shell has several states in r²SCAN, and a calculation can end in one that is up to 0.1 eV per atom above the lowest.", "r²SCAN can give a metal moments that are too large, or that the real one lacks, and can choose the wrong order."], "caution": "Some of these results are doubtful; see the notes after them.", "structure": {"cell": {"a": 6.401, "b": 10.289, "c": 5.871}, "sites": [["Ce", "4c", 0, 0.2316, 0.25], ["Pd", "4c", 0, 0.9055, 0.25], ["Ga", "4c", 0, 0.6634, 0.25], ["Ga", "8e", 0.2854, 0, 0]], "relaxed_in": "r²SCAN", "starting_structure": "a calculated one from the Materials Project", "slab": {"atoms": 40, "thickness_A": 10.9, "surface_cell": {"a": 8.43, "b": 8.44, "gamma": 88.2}}}, "values": {"surface_energy_J_per_m2": 1.06, "work_function_eV": 4.19, "tensile_surface_stress_averaged_over_directions_N_per_m": 1.4, "outer_atoms_move_out_from_slab_middle_A": {"Ga": -0.06}, "moment_within_spheres_of_topmost_atoms_μB": {"Ce": 1.02}, "their_moment_within_spheres_in_the_crystal_μB": {"Ce": 0.99}}, "ground_state": {"method": "r²SCAN", "program": "dft", "energy_above_hull_meV_per_atom": 0, "magnetic_order": "antiferromagnetic"}, "notes_on_the_results": {"notes": ["Those differ slightly, which adds to the error of any difference between the runs, and can by itself fail a check.", "The remaining notes are on the crystal's structure and ground state.", "Learned potentials relaxed some other structures of this formula and put them higher, and DFT didn't calculate them, so one may still be lower."]}, "run_times": {"this_property": ["The learned potential PET-OMat, first guess at the structure, which DFT may not use (20 atoms): 4 s on 4 vCPUs (AMD EPYC).", "The learned potential PET-OMat, screening and relaxations of candidate slabs, 5 runs: from 12 s (at most 96 atoms) to 3.5 min (at most 96 atoms, 10 faces) on 16 vCPUs, summing to 8.1 min.", "r²SCAN relaxation in a fixed cell (40 atoms, 25 k-points, spin-polarised, cell with vacuum, 5 steps): 4.6 min on 16 vCPUs (Intel Xeon).", "r²SCAN relaxation in a fixed cell (100 atoms, 12 k-points, spin-polarised, cell with vacuum, 6 steps): 35 min on 32 vCPUs (Intel Xeon).", "r²SCAN single point, 5 runs (spin-polarised): from 4.6 min (20 atoms, 648 k-points) to 93 min (100 atoms, 24 k-points, cell with vacuum) on 16 vCPUs (Intel Xeon), summing to 2.0 h.", "r²SCAN relaxation in a fixed cell, with its SCF unconverged, 2 runs (40 atoms, 24 k-points, spin-polarised, cell with vacuum): 44 to 60 min each on 16 vCPUs (Intel Xeon).", "r²SCAN relaxation in a fixed cell (40 atoms, 24 k-points, spin-polarised, cell with vacuum, 5 steps): 3.4 h on 32 vCPUs (Intel Xeon).", "r²SCAN single point, with its SCF unconverged (40 atoms, 54 k-points, spin-polarised, cell with vacuum): 91 min on 16 vCPUs (Intel Xeon).", "r²SCAN single point (40 atoms, 54 k-points, spin-polarised, cell with vacuum): 4.3 h on 32 vCPUs (Intel Xeon).", "r²SCAN relaxation in a fixed cell, unfinished (40 atoms, 24 k-points, spin-polarised, cell with vacuum): 5.0 h on 32 vCPUs (Intel Xeon).", "Together these used 512 vCPU-hours.", "These runs were for 4 cuts of its faces together."]}}